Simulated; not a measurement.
{"formula": "La5RhGe2", "space_group": "Pbam", "property": "orbital make-up of the electronic states", "method": {"name": "r²SCAN, with Löwdin's projections of the states", "program": "our DFT code", "known_error": "In our tests on 61 crystals, our DFT code and VASP agreed within 0.05 eV on a centre and 1 point on a share nine times in ten, but another choice of orbitals often changes a share by 10 to 60% of itself, and typically moves a centre by 0.1 eV, or by 0.3 for an early metal's d and 0.7 for a metal's p."}, "notes": ["Our DFT code projects the states on free atoms' orbitals, made orthogonal by Löwdin's method, and our own script averages over energy, so counts and shares are approximate.", "A shell's centre is the mean energy of the middle 80% of its filled states, over all its element's atoms, and its marks are the means around their 10% and 90% points. Its count includes its share of the bonds, so a formally empty shell has one too.", "Energies are from the Fermi level, and states are counted down to −12 eV, or −17 for La 5d, Ge 4s and Ge 4p. A shell may have gaps between its marks, so its centre is a mean and needn't be a level. Weight in a distant band can pull a mark far out, and the centre too.", "Densities of states are of both spins, and are converged to about 5%, except beside narrow peaks and in dips. Those at the Fermi level are averaged over about 0.1 eV, so beside a steep edge they take in its tail.", "The rest of the states lies in shells that aren't named, such as most elements' outer s, or in no orbital, as between the atoms. Most metals' empty p shells aren't projected on, so their neighbours' counts and shares take in part of that weight.", "The d shell of La is wide enough to take in part of the neighbours' states, so its weight in the filled states and at the Fermi level can be too high.", "The f shell of La is empty in the free atom, so its count is mixed in from other states, and its weight in the filled states and at the Fermi level depends much on the projection."], "caution": "The crystal's structure or ground state is in some doubt; see the notes after the results.", "values": {"filled_shells": {"La 5d": {"electrons_per_atom": 2.1, "centre_eV": -1.69, "lower_mark_eV": -4.6, "upper_mark_eV": -0.2}, "La 4f": {"electrons_per_atom": 0.2, "centre_eV": -1.48, "lower_mark_eV": -3.4, "upper_mark_eV": -0.2}, "Rh 4d": {"electrons_per_atom": 8.2, "centre_eV": -2.81, "lower_mark_eV": -3.2, "upper_mark_eV": -2.2}, "Ge 4s": {"electrons_per_atom": 1.4, "centre_eV": -7.75, "lower_mark_eV": -8.1, "upper_mark_eV": -7.2}, "Ge 4p": {"electrons_per_atom": 3.0, "centre_eV": -1.57, "lower_mark_eV": -2.6, "upper_mark_eV": -0.8}}, "states_at_the_fermi_level_per_eV_per_atom": 0.68, "mean_states_per_eV_per_atom_in_ranges_from_the_fermi_level": {"−1.5 to 0 eV": 0.8, "−0.3 to 0 eV": 0.77, "0 to 0.3 eV": 0.69, "0 to 1.5 eV": 1.05}, "shares_at_the_fermi_level_percent": {"La 5d": 72, "La 4f": 7, "Ge 4p": 6, "Rh 4d": 3, "the rest": 12}, "states_at_the_fermi_level_per_eV_per_atom_of_its_element": {"La 5d": 0.79, "La 4f": 0.072, "Rh 4d": 0.15, "Ge 4s": 0.006, "Ge 4p": 0.17}}, "structure": {"cell": {"a": 8.101, "b": 12.753, "c": 4.529}, "sites": [["La", "2a", 0, 0, 0], ["La", "4g", 0.1636, 0.2872, 0], ["La", "4h", 0.1822, 0.5692, 0.5], ["Rh", "2c", 0, 0.5, 0], ["Ge", "4h", 0.0586, 0.8293, 0.5]], "relaxed_in": "r²SCAN", "starting_structure": "a calculated one from the Alexandria database"}, "ground_state": {"method": "r²SCAN", "program": "our DFT code", "energy_above_hull_meV_per_atom": 13, "magnetic_order": "ferromagnetic", "kind_of_order_is_decided_in_this_method": false}, "notes_on_the_results": {"notes": ["Within 1.5 eV of the Fermi level the density of states, per eV and atom and averaged over about 0.1 eV, is highest (1.47) at +0.85 eV. Within 1.5 eV of the Fermi level it is lowest (0.44) at −0.40 eV.", "The remaining notes are on the crystal's structure and ground state.", "The crystal lies 13 meV per atom above another structure of this formula, one built by analogy with a form of Ce₅RhGe₂, in space group Pnma.", "The magnetic order is undecided, since a rougher run with opposed spins, which are slight within the atomic spheres, ended near or below parallel spins and wasn't followed up. DFT often gives a metal weak moments that the real one lacks, so this one's may not be real."]}, "run_times": {"this_property": ["Our DFT code, r²SCAN single point with density of states (16 atoms, 120 k-points, 720-point k-mesh for the density of states, spin-polarised): 3.3 min on 16 vCPUs (AMD EPYC)."]}}